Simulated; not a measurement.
{"formula": "SrIr2Si2", "space_group": "Fddd", "property": "orbital make-up of the electronic states", "method": {"name": "r²SCAN, with Löwdin's projections of the states", "program": "our DFT code", "known_error": "In our tests on 61 crystals, our DFT code and VASP agreed within 0.05 eV on a centre and 1 point on a share nine times in ten, but another choice of orbitals often changes a share by 10 to 60% of itself, and typically moves a centre by 0.1 eV, or by 0.3 for an early metal's d and 0.7 for a metal's p."}, "notes": ["Our DFT code projects the states on free atoms' orbitals, made orthogonal by Löwdin's method, and our own script averages over energy, so counts and shares are approximate.", "A shell's centre is the mean energy of the middle 80% of its filled states, over all its element's atoms, and its marks are the means around their 10% and 90% points. Its count includes its share of the bonds, so a formally empty shell has one too.", "Energies are from the Fermi level, and states are counted down to −12 eV, or −17 for Si 3p. A shell may have gaps between its marks, so its centre is a mean and needn't be a level. Weight in a distant band can pull a mark far out, and the centre too.", "Densities of states are of both spins, and are converged to about 5%, except beside narrow peaks and in dips. Those at the Fermi level are averaged over about 0.1 eV, so beside a steep edge they take in its tail.", "The rest of the states lies in shells that aren't named, such as most elements' outer s, or in no orbital, as between the atoms. Most metals' empty p shells aren't projected on, so their neighbours' counts and shares take in part of that weight.", "The empty d shell of Sr is projected on for the shares, and not for the counts.", "The d shell of Sr is wide enough to take in part of the neighbours' states, so its weight at the Fermi level can be too high.", "These states are calculated without spin–orbit coupling, which would split Ir 5d."], "structure": {"origin_choice": 2, "cell": {"a": 6.062, "b": 10.094, "c": 12.6}, "sites": [["Sr", "8a", 0.125, 0.125, 0.125], ["Ir", "16g", 0.125, 0.125, 0.505], ["Si", "16f", 0.125, 0.4424, 0.125]], "relaxed_in": "r²SCAN", "starting_structure": "a calculated one from the Alexandria database"}, "values": {"filled_shells": {"Ir 5d": {"electrons_per_atom": 8.2, "centre_eV": -3.88, "lower_mark_eV": -6.4, "upper_mark_eV": -2.1}, "Si 3p": {"electrons_per_atom": 2.9, "centre_eV": -4.34, "lower_mark_eV": -6.8, "upper_mark_eV": -1.3}}, "states_at_the_fermi_level_per_eV_per_atom": 0.25, "mean_states_per_eV_per_atom_in_ranges_from_the_fermi_level": {"−1.5 to 0 eV": 0.27, "−0.3 to 0 eV": 0.27, "0 to 0.3 eV": 0.36, "0 to 1.5 eV": 0.52}, "shares_at_the_fermi_level_percent": {"Ir 5d": 34, "Si 3p": 30, "Sr 4d": 20, "the rest": 16}, "states_at_the_fermi_level_per_eV_per_atom_of_its_element": {"Sr 4d": 0.25, "Ir 5d": 0.21, "Si 3p": 0.18}}, "ground_state": {"method": "r²SCAN", "program": "our DFT code", "energy_above_hull_meV_per_atom": 10, "magnetic_order": "none"}, "notes_on_the_results": {"notes": ["Within 1.5 eV of the Fermi level the density of states, per eV and atom and averaged over about 0.1 eV, is highest (0.73) at +0.75 eV. Within 1.5 eV of the Fermi level it is lowest (0.086) at −1.40 eV.", "The remaining notes are on the crystal's structure and ground state.", "The crystal lies 10 meV per atom above another structure of this formula, one built by analogy with a form of BaIr₂Si₂, in space group P2_1/c."]}, "run_times": {"this_property": ["Our DFT code, r²SCAN single point with density of states, 2 runs (10 atoms, 8×8×8 k-mesh, 14×14×14 k-mesh for the density of states): 34 to 38 s each on 16 vCPUs (AMD EPYC).", "Of these, the runs added for the analysis of the shells (methods run: r²SCAN) used 10 vCPU-minutes.", "Of these, the runs added for the analysis of the Fermi level (methods run: r²SCAN) used 9.1 vCPU-minutes.", "A calculation may also rest on runs that weren't added for it."]}}